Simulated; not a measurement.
{"formula": "Tl2PbPaCl8", "space_group": "Pmmm", "property": "altermagnetism and spin splitting", "method": {"name": "r²SCAN+rVV10", "program": "dft", "known_error": "Its classing of a given order agreed with a second analysis for all 137 antiferromagnets in our tests, so it is as sure as the calculated order and structure."}, "notes": ["The values leave out spin–orbit coupling.", "The remaining notes are on the crystal's structure and ground state.", "Few compounds of Pa have been made, so a missing competing phase is likelier than usual.", "A partly filled 5f shell has several states in r²SCAN, and a calculation can end in one that is up to 0.1 eV per atom above the lowest, with another gap and another ranking of the magnetic orders.", "The moments on protactinium are the spins alone, without the orbital moment, which opposes the spin and is usually as large or larger. The real moments on protactinium, and their order, may be quite different, or they may vanish.", "r²SCAN puts the filled 5f levels of protactinium too high and the empty ones too low, so the real gap may be much wider than r²SCAN's, as it was by 1.5 to 2 eV in our tests of three dioxides.", "With spin–orbit coupling a gap in r²SCAN+rVV10 is usually too narrow, so it needn't be nearer the real one than the gap without.", "r²SCAN+rVV10 can choose the wrong magnetic order, or give one to a crystal that really has none."], "structure": {"cell": {"a": 4.849, "b": 7.487, "c": 9.674}, "sites": [["Tl", "2q", 0, 0, 0.2436], ["Pb", "1f", 0.5, 0.5, 0], ["Pa", "1h", 0.5, 0.5, 0.5], ["Cl", "2m", 0, 0.2681, 0], ["Cl", "2n", 0, 0.2944, 0.5], ["Cl", "4v", 0.5, 0.2816, 0.2738]], "relaxed_in": "r²SCAN+rVV10", "starting_structure": "a calculated one from the Alexandria database"}, "values": {"is_altermagnet": false, "largest_spin_moment_within_a_sphere_μB": 0.93}, "ground_state": {"method": "r²SCAN+rVV10", "program": "dft", "energy_above_hull_meV_per_atom": 62, "magnetic_order": "antiferromagnetic"}, "notes_on_the_results": {"notes": ["In the calculated order, spins are opposed in all of the Pa–Pa pairs at 4.85 Å. The real crystal's pattern can be another.", "It isn't an altermagnet, since a translation takes one spin's atoms to the other's, which makes the two spins' bands the same at every k-point. None of the orders that were searched is one.", "The remaining notes are on the crystal's structure and ground state.", "The crystal's relaxation began in space group P2/m with 12 atoms in the primitive cell, and ended within 0.03 Å of the higher symmetry of space group Pmmm."]}}